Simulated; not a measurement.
{"series": "Core levels after a step on several surfaces: first MoCl₅ binds at X–H and loses Cl as HCl; and in this step H₂O replaces the grafted group's Cl with OH, releasing HCl", "what_changes": "the surface", "about": "These values are gathered from the members' own records, and the series may have further members that aren't given here. A pair of members is compared in the methods that have both. The methods disagree on it if two put it in opposite orders, each by more than any stated margin, and it's otherwise too close to tell if one is within that margin. Signs are counted likewise. A percentage is null where the mean size is within the margin. Agreement between methods doesn't show that they're right.", "quantities": [{"quantity": "Mo 3d5/2 binding energy from the clean face's vacuum level, in eV", "methods_and_checks": ["Plane-wave PAW DFT in VASP 6.6.1, as the difference of total energies with and without a core hole, corrected on a surface for the hole's periodic images. Each functional takes the same structure, which r²SCAN+rVV10 in our DFT code relaxed, mostly from a learned potential's proposal. Each element's binding energies are tied to one measured line, so the functionals' agreement on their size shows little, and it's their changes between members that test them. The runs have a frozen core, and on our test molecules r²SCAN's 2p shifts of Al, Si, P and S were on average 6 to 7% larger than all-electron PySCF's, by up to 0.6 eV, and some metals' were off by as large a share or more. A small shift whose initial- and final-state parts nearly cancel can be off by a larger one. A member with unlike atoms of an element gives the sort that its note names. Unless the quantity names an element, that atom can be of another element from one member to the next, as the one that binds comes first. Outside metals each face has its own zero, its vacuum level, so a change of binding energy between faces includes that of their potentials, and spectra wouldn't show it as it stands. Members can differ in their site and coverage, and their own records have the known errors."], "members": [{"member": "hydroxylated monoclinic HfO₂(-111), with 2.3 terminal OH and 2.3 bridging OH per nm²", "note": "3d5/2 of Mo in Cl3HMoO, bonded to O and 3 Cl, and to 2 O of the surface; its own record has a doubt; its sort is unchecked against measurements", "r²SCAN": 237.0, "HSE06": 237.73, "PBEsol": 236.46}, {"member": "hydroxylated α-Al₂O₃(0001), with 15.3 bridging OH per nm²", "note": "3d5/2 of Mo in Cl3HMoO, bonded to O and 3 Cl, and to O of the surface; its own record has a doubt; its sort is unchecked against measurements. Its energy was slow to settle, probably as electrons drifted into a level that the hole pulls down, so every functional's value may include some or all of that transfer. Its values, but for PBEsol's, are from a second start, which stops sooner, with less transfer of electrons, and where a transfer is real the first may be the better.", "HSE06": 236.72, "PBEsol": 235.49}, {"member": "α-cristobalite SiO₂(101) with 4.9 single silanols per nm²", "note": "3d5/2 of Mo in Cl3HMoO, bonded to O and 3 Cl, and to O of the surface; its own record has a doubt; its sort is unchecked against measurements", "r²SCAN": 238.38, "HSE06": 239.17, "PBEsol": 237.8}]}, {"quantity": "Cl 2p3/2 binding energy from the clean face's vacuum level, in eV", "methods_and_checks": ["Plane-wave PAW DFT in VASP 6.6.1, as the difference of total energies with and without a core hole, corrected on a surface for the hole's periodic images. Each functional takes the same structure, which r²SCAN+rVV10 in our DFT code relaxed, mostly from a learned potential's proposal. Each element's binding energies are tied to one measured line, so the functionals' agreement on their size shows little, and it's their changes between members that test them. The runs have a frozen core, and on our test molecules r²SCAN's 2p shifts of Al, Si, P and S were on average 6 to 7% larger than all-electron PySCF's, by up to 0.6 eV, and some metals' were off by as large a share or more. A small shift whose initial- and final-state parts nearly cancel can be off by a larger one. A member with unlike atoms of an element gives the sort that its note names. Unless the quantity names an element, that atom can be of another element from one member to the next, as the one that binds comes first. Outside metals each face has its own zero, its vacuum level, so a change of binding energy between faces includes that of their potentials, and spectra wouldn't show it as it stands. Members can differ in their site and coverage, and their own records have the known errors."], "members": [{"member": "hydroxylated monoclinic HfO₂(-111), with 2.3 terminal OH and 2.3 bridging OH per nm²", "note": "2p3/2 of Cl in Cl3HMoO, bonded to Mo, and to Hf of the surface; its sort is unchecked against measurements", "r²SCAN": 204.05, "HSE06": 204.1, "PBEsol": 204.04}, {"member": "hydroxylated α-Al₂O₃(0001), with 15.3 bridging OH per nm²", "note": "2p3/2 of Cl in Cl3HMoO, bonded to Mo; its sort is unchecked against measurements", "r²SCAN": 202.78, "HSE06": 202.8, "PBEsol": 202.81}, {"member": "α-cristobalite SiO₂(101) with 4.9 single silanols per nm²", "note": "2p3/2 of Cl in Cl3HMoO, bonded to Mo; its sort is unchecked against measurements", "r²SCAN": 204.63, "HSE06": 204.69, "PBEsol": 204.63}], "agreement": {"margin": 0.1, "all methods": {"on_each_member's_sign": {"agree": 3, "disagree": 0}, "on_each_pair's_order": {"agree": 3, "disagree": 0}}, "HSE06 against r²SCAN": {"on_each_member's_sign": {"agree": 3, "disagree": 0}, "on_each_pair's_order": {"agree": 3, "disagree": 0}, "mean_difference": 0.0433, "mean_absolute_difference_as_percent_of_the_mean_size": 0.0, "mean_absolute_difference_in_changes_between_members_as_percent_of_their_mean_size": 2.2}, "PBEsol against r²SCAN": {"on_each_member's_sign": {"agree": 3, "disagree": 0}, "on_each_pair's_order": {"agree": 3, "disagree": 0}, "mean_difference": 0.00667, "mean_absolute_difference_as_percent_of_the_mean_size": 0.0, "mean_absolute_difference_in_changes_between_members_as_percent_of_their_mean_size": 2.2}}}, {"quantity": "O 1s binding energy from the clean face's vacuum level, in eV", "methods_and_checks": ["Plane-wave PAW DFT in VASP 6.6.1, as the difference of total energies with and without a core hole, corrected on a surface for the hole's periodic images. Each functional takes the same structure, which r²SCAN+rVV10 in our DFT code relaxed, mostly from a learned potential's proposal. Each element's binding energies are tied to one measured line, so the functionals' agreement on their size shows little, and it's their changes between members that test them. The runs have a frozen core, and on our test molecules r²SCAN's 2p shifts of Al, Si, P and S were on average 6 to 7% larger than all-electron PySCF's, by up to 0.6 eV, and some metals' were off by as large a share or more. A small shift whose initial- and final-state parts nearly cancel can be off by a larger one. A member with unlike atoms of an element gives the sort that its note names. Unless the quantity names an element, that atom can be of another element from one member to the next, as the one that binds comes first. Outside metals each face has its own zero, its vacuum level, so a change of binding energy between faces includes that of their potentials, and spectra wouldn't show it as it stands. Members can differ in their site and coverage, and their own records have the known errors."], "members": [{"member": "hydroxylated monoclinic HfO₂(-111), with 2.3 terminal OH and 2.3 bridging OH per nm²", "note": "1s of O in Cl3HMoO, bonded to H and Mo, and to Hf of the surface; its sort is unchecked against measurements", "r²SCAN": 536.85, "HSE06": 536.88, "PBEsol": 536.87}, {"member": "hydroxylated α-Al₂O₃(0001), with 15.3 bridging OH per nm²", "note": "1s of O in Cl3HMoO, bonded to H and Mo; its sort is unchecked against measurements", "r²SCAN": 535.69, "HSE06": 535.68, "PBEsol": 535.72}, {"member": "α-cristobalite SiO₂(101) with 4.9 single silanols per nm²", "note": "1s of O in Cl3HMoO, bonded to H and Mo; its sort is unchecked against measurements", "r²SCAN": 537.79, "HSE06": 537.82, "PBEsol": 537.78}], "agreement": {"margin": 0.1, "all methods": {"on_each_member's_sign": {"agree": 3, "disagree": 0}, "on_each_pair's_order": {"agree": 3, "disagree": 0}}, "HSE06 against r²SCAN": {"on_each_member's_sign": {"agree": 3, "disagree": 0}, "on_each_pair's_order": {"agree": 3, "disagree": 0}, "mean_difference": 0.0167, "mean_absolute_difference_as_percent_of_the_mean_size": 0.0, "mean_absolute_difference_in_changes_between_members_as_percent_of_their_mean_size": 1.9}, "PBEsol against r²SCAN": {"on_each_member's_sign": {"agree": 3, "disagree": 0}, "on_each_pair's_order": {"agree": 3, "disagree": 0}, "mean_difference": 0.0133, "mean_absolute_difference_as_percent_of_the_mean_size": 0.0, "mean_absolute_difference_in_changes_between_members_as_percent_of_their_mean_size": 1.9}}}, {"quantity": "shift from the substrate's own line, of a surface atom that the species has changed, in eV", "methods_and_checks": ["Plane-wave PAW DFT in VASP 6.6.1, as the difference of total energies with and without a core hole, corrected on a surface for the hole's periodic images. Each functional takes the same structure, which r²SCAN+rVV10 in our DFT code relaxed, mostly from a learned potential's proposal. Each element's binding energies are tied to one measured line, so the functionals' agreement on their size shows little, and it's their changes between members that test them. The runs have a frozen core, and on our test molecules r²SCAN's 2p shifts of Al, Si, P and S were on average 6 to 7% larger than all-electron PySCF's, by up to 0.6 eV, and some metals' were off by as large a share or more. A small shift whose initial- and final-state parts nearly cancel can be off by a larger one. A member with unlike atoms of an element gives the sort that its note names. Unless the quantity names an element, that atom can be of another element from one member to the next, as the one that binds comes first. Outside metals each face has its own zero, its vacuum level, so a change of binding energy between faces includes that of their potentials, and spectra wouldn't show it as it stands. Members can differ in their site and coverage, and their own records have the known errors."], "members": [{"member": "hydroxylated monoclinic HfO₂(-111), with 2.3 terminal OH and 2.3 bridging OH per nm²", "note": "4f7/2 of surface Hf bonded to 6 O, and to O of the species; its sort is unchecked against measurements", "r²SCAN": 0.3, "HSE06": 0.33, "PBEsol": 0.28}, {"member": "hydroxylated α-Al₂O₃(0001), with 15.3 bridging OH per nm²", "note": "1s of surface O bonded to Al, and to Mo of the species; its sort is unchecked against measurements", "r²SCAN": 1.61, "HSE06": 1.67, "PBEsol": 1.57}, {"member": "α-cristobalite SiO₂(101) with 4.9 single silanols per nm²", "note": "1s of surface O bonded to Si, and to Mo of the species; its sort is unchecked against measurements", "r²SCAN": 0.35, "HSE06": 0.41, "PBEsol": 0.36}], "agreement": {"margin": 0.1, "all methods": {"on_each_member's_sign": {"agree": 3, "disagree": 0}, "on_each_pair's_order": {"agree": 2, "disagree": 0, "too_close_to_tell": 1}}, "HSE06 against r²SCAN": {"on_each_member's_sign": {"agree": 3, "disagree": 0}, "on_each_pair's_order": {"agree": 2, "disagree": 0, "too_close_to_tell": 1}, "mean_difference": 0.05, "mean_absolute_difference_as_percent_of_the_mean_size": 6.6, "mean_absolute_difference_in_changes_between_members_as_percent_of_their_mean_size": 2.3}, "PBEsol against r²SCAN": {"on_each_member's_sign": {"agree": 3, "disagree": 0}, "on_each_pair's_order": {"agree": 2, "disagree": 0, "too_close_to_tell": 1}, "mean_difference": -0.0167, "mean_absolute_difference_as_percent_of_the_mean_size": 3.1, "mean_absolute_difference_in_changes_between_members_as_percent_of_their_mean_size": 3.8}}}]}